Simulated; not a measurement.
{"formula": "BaSrOTe", "space_group": "Cmcm", "property": "effective masses", "method": {"name": "r²SCAN+rVV10 without spin–orbit coupling or phonons, as the bare bands' conductivity masses, averaged over each edge's carriers at 300 K", "program": "The DFT code and BoltzTraP2 26.3.1", "known_error": "In our tests against HSE06 with spin–orbit coupling, r²SCAN's mean masses were 8% off for the electrons of 12 semiconductors and 13% off for the holes of nine, which were mostly too light."}, "notes": ["A carrier's mass is the harmonic mean over directions.", "The distance to the next band is the least at one k-point, among the states within 0.1 eV of the edge.", "Spin–orbit coupling on its heavy atoms can change the masses markedly.", "The remaining notes are on the crystal's structure and ground state.", "The gap in r²SCAN+rVV10 is typically 20 to 30% too narrow, by our tests."], "structure": {"cell": {"a": 4.481, "b": 14.942, "c": 7.255}, "sites": [["Ba", "4c", 0, 0.3135, 0.25], ["Sr", "4a", 0, 0, 0], ["O", "4c", 0, 0.894, 0.25], ["Te", "4c", 0, 0.6205, 0.25]], "relaxed_in": "r²SCAN+rVV10", "starting_structure": "a calculated one from the Open Quantum Materials Database"}, "values": {"electron_mass_mₑ": 0.83, "electron_masses_by_direction_mₑ": {"along c": 0.64, "along b": 0.75, "along a": 1.4}, "electron_density_of_states_mass_mₑ": 0.93, "effective_density_of_conduction_states_at_300_K_per_cm3": 2.3e+19, "conduction_bottom_at": "Γ", "distance_to_the_next_conduction_band_eV": 0.0, "hole_mass_mₑ": 0.53, "hole_masses_by_direction_mₑ": {"along a": 0.22, "along c": 1.7, "along b": 1.8}, "hole_density_of_states_mass_mₑ": 0.81, "effective_density_of_valence_states_at_300_K_per_cm3": 1.8e+19, "valence_top_at": "Γ", "distance_to_the_next_valence_band_eV": 0.38}, "ground_state": {"method": "r²SCAN+rVV10", "program": "dft", "energy_above_hull_meV_per_atom": 96, "magnetic_order": "none"}, "run_times": {"this_property": ["r²SCAN+rVV10 single point with band energies (8 atoms, 48 k-points, bands at 50 k-points): 13 s on 4 vCPUs (AMD EPYC).", "r²SCAN+rVV10 single point with band energies, 5 runs (8 atoms, 48 k-points): from 9 s (bands at 248 k-points) to 11 s (bands at 320 k-points) on 16 vCPUs (AMD EPYC), summing to 51 s.", "BoltzTraP2, band interpolation and Boltzmann transport (8 atoms, 4 bands, 689 irreducible k-points): 26 s on 4 vCPUs (AMD EPYC).", "Together these used 16 vCPU-minutes."]}}